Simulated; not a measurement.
{"formula": "Fe3Ni", "space_group": "P4/mmm", "property": "magnetic ground state among collinear orders", "method": {"name": "r²SCAN", "program": "dft", "known_error": "On metals of V to Ni other than oxides and halides in our tests, it told rightly whether a magnet has a net moment or is an antiferromagnet in 82 of 96, made strong magnets' net moments 14% too large on average, and gave moments to 13 of 22 that have no magnetic order. Its competing phases and elements may have used one too. Put on one zero, their energies agreed within 0.13 meV per atom in nine of ten, but about one magnetic run in fifty ended in another state."}, "notes": ["The moments are spins alone, and a site's is that within a sphere whose radius is about 0.4 of its atom's shortest bond.", "A label such as Fe1 counts that element's sites, in the structure's order.", "Moments that are too large can reverse the polarisation's sign, as they do in iron.", "r²SCAN puts the magnetic metals Cr, Fe and Co too low in energy beside many of their compounds, so one that has been made can seem unstable, most of all where that element is among its competing phases.", "In our tests r²SCAN made most magnetic metals' net moments too large, a few by over half. A weak moment can be several times too large, and even a large one may not be real."], "caution": "Some of these results are doubtful; see the notes after them.", "values": {"magnetic_order": "ferromagnetic", "kind_of_order_is_decided_in_this_method": true, "net_moment_μB_per_formula_unit": 9.27, "magnetisation_T": 2.33, "site_moments_μB": {"Fe1": 2.67, "Fe2": 3.02, "Ni": 0.99}, "spin_polarisation_at_fermi_level_percent": -51, "list_of_orders": [{"order": "parallel spins", "energy_meV_per_magnetic_atom": 0}, {"order": "spins opposed in 1/4 of the Fe1–Fe2 pairs at 2.47 Å and 1/4 of the Fe2–Fe2 pairs at 2.82 Å", "energy_meV_per_magnetic_atom": 160}, {"order": "spins opposed in 1/4 of the Fe1–Fe2 pairs at 2.47 Å and half of the Fe2–Fe2 pairs at 2.82 Å", "energy_meV_per_magnetic_atom": 161}, {"order": "spins opposed in all of the Fe1–Fe2 pairs at 2.47 Å and none of the Fe2–Fe2 pairs at 2.82 Å", "energy_meV_per_magnetic_atom": 426}]}, "structure": {"cell": {"a": 3.989, "c": 2.911}, "sites": [["Fe", "1a", 0, 0, 0], ["Fe", "2e", 0, 0.5, 0.5], ["Ni", "1c", 0.5, 0.5, 0]], "relaxed_in": "r²SCAN", "starting_structure": "a guess, made by putting other elements into another crystal's structure, and relaxing or resizing it with learned potentials"}, "ground_state": {"method": "r²SCAN", "program": "dft", "energy_above_hull_meV_per_atom": 25}, "notes_on_the_results": {"notes": ["By their coarse meshes of k-points, the list's energies can be several meV off.", "The polarisation is averaged over about 0.1 eV, and is negative since it favours the minority spin.", "This is the lowest state found from 11 collinear starts. The list's distances and energies, per Fe or Ni atom, are from rougher runs with fewer k-points, on the structure relaxed from parallel spins. With the two compared states relaxed and with the full k-points, the best other state of short period lies 150 meV per Fe or Ni atom higher. An order that turns over less often, as with two layers up and two down, lies closer to parallel spins, at +137 meV per Fe or Ni atom with the full k-points, but isn't counted as the best other state. The list leaves out further states, from +212 up."]}}